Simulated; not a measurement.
{"material": "amorphous Si₀.₉Hf₀.₁O₂ on monolayer WS₂", "family": "amorphous insulators on monolayer channels", "design": {"channel": "WS2", "host": "Si", "guest": "Hf", "share": 0.1, "nitrogen": 0}, "what": "one periodic stack of amorphous Si₀.₉Hf₀.₁O₂ and monolayer WS₂, with two interfaces", "formula": "Hf4W12H8O86S24Si37", "method": "A stack is periodic, with one perfect trigonal prismatic sheet of 12 formula units between the two faces of a film of the insulator. The film was melted and quenched alone by the learned potential PET-MAD, with every mass set to 25 u, and four hydrogens on each face, which extra anions balance (two H₂O in an oxide). Restraints kept it within 21 Å, the anions apart, and each hydrogen on an anion near its face. That potential, with D3's dispersion, laid the sheet on the film and set the stack's height. Then r²SCAN+rVV10 relaxed its atoms for up to about eight steps at Γ, and r²SCAN at one other k-point lined up the sheet and the film's middle by the potentials at their atoms. The insulator's edges are medians over 6 cells of the glass alone, which PET-MAD quenched and r²SCAN relaxed. They are from PBE0 with 1/ε∞ of exact exchange, in one snapshot of PET-MAD's zero-point and 300 K vibrations. The sheet is cut from the 2H crystal, as r²SCAN+rVV10 relaxes that. Its edges are the free sheet's in HSE06, each moved as spin–orbit coupling moves r²SCAN's. The code is our DFT code, but for the crystal, the spin–orbit shifts and the glass's ε∞, which are VASP's.", "check_against_measurements": {"summary": "This method failed its check, against 20 barriers for holes by photoemission on MoS₂ and WS₂ of one or more layers. A change of insulator was 1.31 eV off (root mean square), where 0.5 was allowed and predicting no change gives 1.28. The values were 1.0 eV off, and the worst, one each of TiO₂ and ZnO, 2.5 eV. Three changes of channel on silica were 0.95 eV off, against 0.57. Six conduction edges by internal photoemission were from 0.4 eV too low to 1.4 eV too high. These figures are from before hydrogen was tethered to the anions in the melt. The channel's gap, which the barrier for electrons subtracts, is unchecked, as are the density, the permittivity and the bonds.", "properties": {}}, "caveats": ["The barriers rest on the dipoles of the film's faces, which the potential and the assumed amount of hydrogen set, and the standard errors leave that out. The potential feels no long-range field, and nothing keeps a film unpolarised. So a stack's barriers are for the film's middle, between faces whose own can differ by 2 eV. An insulator that is grown on a sheet may meet it quite differently, and its screening of the sheet's gap isn't included.", "A stack has a gap if r²SCAN gives it over 0.3 eV at its one k-point. The others are averaged in, and the mean is unsound if they are the majority.", "By our own rule, a cell is partly crystallised if its cations' strongest Bragg peak is over half a perfect crystal's. Glassy ones have 0.15 to 0.4 of it, and some lie between.", "The hybrid's gaps of these glasses can miss those of real films by about 2 eV either way. Silica's is 9.9 eV against a measured 8.9 (Afanas'ev and Stesmans, 2000).", "The quick quench leaves defects in some films, such as molecules of water, or silicon with under four anions."], "against_photoemission": "This very pair wasn't compared. In the check's SiO₂ on monolayer WS₂, the barrier for holes is 0.97 eV above one group's measured value. In the check's SiO₂ on multilayer WS₂, the insulator's conduction edge over the channel's valence edge is 0.59 eV above one group's measured value, and the barrier for holes is 0.85 eV above one group's measured value. This design may miss by another amount.", "this_stack": {"electron_barrier_ev": 2.692, "hole_barrier_ev": 4.35, "r2scan_gap_at_one_k_point_ev": 2.498}, "mean_of_all_stacks": {"electron_barrier_ev": 2.865, "hole_barrier_ev": 4.177, "percent_with_a_gap": 87.5}, "partly_crystallised": false, "strongest_bragg_peak_of_the_cations": 0.17, "closest_pair_across_without_hydrogen": {"atoms": "S–O", "angstrom": 3.07}, "hydrogens_on_no_anion": 0, "oxygens_with_two_or_more_hydrogens": 0, "silicons_with_under_four_anions": 0, "quench_ps": 13.8, "structure_from_learned_potential": {"lattice_angstrom": [[10.97, 0.0, 0.0], [-5.485, 9.5, 0.0], [0.0, 0.0, 28.734]], "sites_fractional": [["W", 0.1533, 0.6383, 0.0547], ["S", 0.8198, 0.305, 0.0002], ["S", 0.8195, 0.3051, 0.1088], ["W", 0.3197, 0.9713, 0.0546], ["S", 0.9861, 0.6385, 0.0005], ["S", 0.9859, 0.6378, 0.1089], ["W", 0.1531, 0.1385, 0.0547], ["S", 0.8199, 0.8035, 0.0013], ["S", 0.8195, 0.8053, 0.109], ["W", 0.3195, 0.4714, 0.0547], ["S", 0.9865, 0.1379, 0.0002], ["S", 0.9862, 0.1384, 0.109], ["W", 0.4863, 0.8048, 0.0547], ["S", 0.1536, 0.4719, 0.0003], ["S", 0.1533, 0.4719, 0.109], ["W", 0.4855, 0.304, 0.0542], ["S", 0.1525, 0.9713, 0.0005], ["S", 0.1533, 0.9721, 0.1091], ["W", 0.6527, 0.6374, 0.055], ["S", 0.3192, 0.3049, 0.0005], ["S", 0.3204, 0.3056, 0.109], ["W", 0.8204, 0.9718, 0.0546], ["S", 0.4869, 0.6381, 0.0006], ["S", 0.4865, 0.6384, 0.109], ["W", 0.6531, 0.1381, 0.0545], ["S", 0.3201, 0.8047, 0.0003], ["S", 0.3202, 0.8052, 0.109], ["W", 0.8192, 0.4709, 0.0545], ["S", 0.4864, 0.1378, 0.0001], ["S", 0.4865, 0.1388, 0.1088], ["W", 0.9868, 0.805, 0.0551], ["S", 0.6529, 0.4717, 0.0002], ["S", 0.6511, 0.4694, 0.1082], ["W", 0.9866, 0.305, 0.0546], ["S", 0.6537, 0.9712, 0.0005], ["S", 0.6534, 0.9715, 0.1088], ["Si", 0.9869, 0.2473, 0.6492], ["O", 0.9054, 0.3862, 0.7327], ["Si", 0.8369, 0.1703, 0.5132], ["Si", 0.2728, 0.4914, 0.778], ["O", 0.4685, 0.9253, 0.534], ["Si", 0.7774, 0.0192, 0.7055], ["O", 0.649, 0.8294, 0.4347], ["O", 0.7796, 0.6035, 0.1947], ["O", 0.888, 0.7296, 0.7483], ["O", 0.3835, 0.4963, 0.815], ["O", 0.4005, 0.4368, 0.6602], ["O", 0.9141, 0.2199, 0.3338], ["O", 0.0051, 0.777, 0.4695], ["Si", 0.0155, 0.7433, 0.523], ["Si", 0.9306, 0.6911, 0.7981], ["O", 0.5502, 0.8347, 0.896], ["O", 0.4385, 0.5283, 0.3623], ["O", 0.9818, 0.493, 0.3452], ["O", 0.6094, 0.825, 0.8145], ["O", 0.3642, 0.8306, 0.8362], ["O", 0.9547, 0.3583, 0.6209], ["Si", 0.3143, 0.9856, 0.7274], ["O", 0.3386, 0.0317, 0.4749], ["Si", 0.5502, 0.0708, 0.5747], ["Si", 0.6124, 0.2755, 0.3477], ["O", 0.4305, 0.6504, 0.5174], ["Si", 0.896, 0.5227, 0.3858], ["Si", 0.3916, 0.9195, 0.4842], ["O", 0.1546, 0.9262, 0.7091], ["O", 0.9354, 0.9703, 0.584], ["Si", 0.5018, 0.6862, 0.3443], ["O", 0.916, 0.6801, 0.3855], ["Si", 0.9937, 0.4759, 0.4854], ["Si", 0.2499, 0.7618, 0.7945], ["O", 0.6229, 0.1785, 0.6225], ["Si", 0.4524, 0.3544, 0.2727], ["Si", 0.0794, 0.8566, 0.6594], ["O", 0.4487, 0.771, 0.3769], ["O", 0.1744, 0.9799, 0.6227], ["O", 0.458, 0.6884, 0.6422], ["O", 0.7327, 0.3993, 0.3802], ["O", 0.8831, 0.2858, 0.8067], ["Si", 0.5708, 0.8987, 0.4071], ["O", 0.4713, 0.3156, 0.8293], ["Si", 0.973, 0.2836, 0.7523], ["O", 0.0012, 0.586, 0.5272], ["O", 0.2733, 0.7525, 0.4805], ["Si", 0.6654, 0.8257, 0.2877], ["Si", 0.9946, 0.8236, 0.4165], ["O", 0.5801, 0.5639, 0.8763], ["Si", 0.2409, 0.019, 0.5707], ["Hf", 0.4907, 0.7626, 0.5783], ["Si", 0.5324, 0.8945, 0.8438], ["Si", 0.7496, 0.1079, 0.327], ["O", 0.8143, 0.6062, 0.2865], ["O", 0.1459, 0.4844, 0.4903], ["O", 0.6764, 0.7702, 0.3403], ["O", 0.1876, 0.1232, 0.5493], ["O", 0.289, 0.2619, 0.3914], ["O", 0.5026, 0.9598, 0.4422], ["O", 0.5476, 0.3417, 0.3128], ["O", 0.6825, 0.0261, 0.3748], ["O", 0.3661, 0.1038, 0.7682], ["O", 0.0994, 0.228, 0.6168], ["Hf", 0.7061, 0.7646, 0.8603], ["Si", 0.3462, 0.5513, 0.6685], ["O", 0.6719, 0.7713, 0.5804], ["Si", 0.0534, 0.1295, 0.5713], ["O", 0.3135, 0.3386, 0.2993], ["Si", 0.5527, 0.0521, 0.6602], ["O", 0.4747, 0.3573, 0.7398], ["O", 0.391, 0.231, 0.2337], ["Si", 0.8046, 0.9245, 0.4556], ["Si", 0.8235, 0.8291, 0.5581], ["Si", 0.496, 0.4805, 0.7072], ["O", 0.6747, 0.1991, 0.3147], ["O", 0.228, 0.608, 0.7842], ["O", 0.0739, 0.4257, 0.2733], ["O", 0.3208, 0.8525, 0.7481], ["O", 0.748, 0.8609, 0.7133], ["O", 0.7263, 0.994, 0.2864], ["O", 0.1986, 0.54, 0.6621], ["O", 0.5558, 0.5041, 0.2474], ["O", 0.411, 0.0947, 0.5694], ["O", 0.1655, 0.4006, 0.3574], ["O", 0.8183, 0.0769, 0.4666], ["Si", 0.4429, 0.4321, 0.8545], ["Si", 0.4932, 0.2614, 0.7795], ["O", 0.1488, 0.9296, 0.3951], ["O", 0.7366, 0.7767, 0.2483], ["O", 0.8674, 0.1095, 0.7493], ["O", 0.6566, 0.5988, 0.6998], ["O", 0.9636, 0.5149, 0.435], ["O", 0.9159, 0.9165, 0.4202], ["O", 0.8166, 0.8621, 0.5041], ["Hf", 0.0864, 0.5605, 0.6139], ["O", 0.1317, 0.3431, 0.7782], ["O", 0.0532, 0.2955, 0.6997], ["O", 0.6475, 0.2818, 0.774], ["O", 0.8486, 0.0904, 0.6557], ["O", 0.3823, 0.5446, 0.7281], ["O", 0.5074, 0.9366, 0.6152], ["Si", 0.0332, 0.3848, 0.3276], ["O", 0.8869, 0.7228, 0.5563], ["O", 0.8682, 0.7543, 0.8357], ["O", 0.0768, 0.7131, 0.644], ["O", 0.9793, 0.1884, 0.5364], ["Si", 0.7226, 0.6213, 0.2449], ["O", 0.6099, 0.0631, 0.8417], ["O", 0.2494, 0.642, 0.5683], ["O", 0.1006, 0.7544, 0.8045], ["O", 0.4904, 0.7252, 0.2891], ["Hf", 0.315, 0.1043, 0.4136], ["O", 0.627, 0.0159, 0.7017], ["O", 0.8671, 0.3233, 0.4969], ["O", 0.8524, 0.5218, 0.8029], ["O", 0.4866, 0.1591, 0.3795], ["O", 0.818, 0.9072, 0.9076], ["Si", 0.2984, 0.3758, 0.3539], ["O", 0.7018, 0.1178, 0.5469], ["O", 0.9127, 0.8083, 0.6633], ["O", 0.1632, 0.8647, 0.5446], ["O", 0.3292, 0.3571, 0.8962], ["Si", 0.8187, 0.3719, 0.7808], ["Si", 0.8029, 0.7512, 0.7065], ["Si", 0.2758, 0.6278, 0.5113], ["O", 0.4174, 0.0483, 0.6831], ["H", 0.8772, 0.6636, 0.1871], ["H", 0.4497, 0.2438, 0.2072], ["H", 0.8683, 0.5612, 0.2798], ["H", 0.1326, 0.393, 0.2598], ["H", 0.9147, 0.9329, 0.9118], ["H", 0.2471, 0.2684, 0.8892], ["H", 0.7069, 0.1202, 0.8306], ["H", 0.5913, 0.9003, 0.9215]]}, "structure_after_r2scan": {"lattice_angstrom": [[10.97, 0.0, 0.0], [-5.485, 9.5, 0.0], [0.0, 0.0, 28.734]], "sites_fractional": [["W", 0.034, 0.5879, 0.0491], ["S", 0.6998, 0.2545, 0.9949], ["S", 0.6997, 0.2548, 0.1043], ["W", 0.2005, 0.9209, 0.0497], ["S", 0.866, 0.5875, 0.9947], ["S", 0.8677, 0.5879, 0.1033], ["W", 0.0325, 0.0878, 0.0497], ["S", 0.698, 0.753, 0.9951], ["S", 0.6996, 0.7547, 0.1041], ["W", 0.1996, 0.4209, 0.0494], ["S", 0.8662, 0.0882, 0.995], ["S", 0.8663, 0.0877, 0.1044], ["W", 0.366, 0.7536, 0.0496], ["S", 0.0329, 0.4204, 0.9947], ["S", 0.0334, 0.4214, 0.104], ["W", 0.366, 0.254, 0.0493], ["S", 0.0342, 0.9213, 0.9954], ["S", 0.0328, 0.9207, 0.1041], ["W", 0.5325, 0.587, 0.0498], ["S", 0.1988, 0.2538, 0.9949], ["S", 0.1997, 0.2543, 0.1041], ["W", 0.7003, 0.9212, 0.0496], ["S", 0.3666, 0.5874, 0.9948], ["S", 0.3659, 0.5871, 0.1043], ["W", 0.5332, 0.0886, 0.0497], ["S", 0.2005, 0.7546, 0.9947], ["S", 0.1998, 0.7539, 0.1042], ["W", 0.6991, 0.4207, 0.0495], ["S", 0.3666, 0.0877, 0.9948], ["S", 0.3664, 0.088, 0.1043], ["W", 0.8658, 0.7544, 0.0493], ["S", 0.5331, 0.421, 0.9949], ["S", 0.5317, 0.4195, 0.1041], ["W", 0.8663, 0.2544, 0.0497], ["S", 0.5331, 0.9216, 0.9956], ["S", 0.5331, 0.9211, 0.1041], ["Si", 0.031, 0.2593, 0.6487], ["O", 0.944, 0.3928, 0.7305], ["Si", 0.8809, 0.1881, 0.5141], ["Si", 0.3141, 0.5028, 0.7789], ["O", 0.5157, 0.9452, 0.537], ["Si", 0.8205, 0.0335, 0.7058], ["O", 0.6821, 0.8478, 0.4302], ["O", 0.7034, 0.5775, 0.1911], ["O", 0.9299, 0.7445, 0.7471], ["O", 0.4238, 0.507, 0.8161], ["O", 0.4406, 0.4543, 0.6598], ["O", 0.9242, 0.2298, 0.3193], ["O", 0.0475, 0.7934, 0.4717], ["Si", 0.0585, 0.7572, 0.5249], ["Si", 0.9698, 0.7019, 0.7968], ["O", 0.5888, 0.8372, 0.8935], ["O", 0.4199, 0.5494, 0.3673], ["O", 0.0063, 0.4987, 0.3458], ["O", 0.6529, 0.8333, 0.8138], ["O", 0.4054, 0.8413, 0.8344], ["O", 0.0025, 0.3718, 0.6196], ["Si", 0.3539, 0.9979, 0.7273], ["O", 0.3785, 0.0488, 0.48], ["Si", 0.5964, 0.091, 0.5769], ["Si", 0.6438, 0.3069, 0.3563], ["O", 0.4805, 0.6723, 0.52], ["Si", 0.9384, 0.5395, 0.389], ["Si", 0.4392, 0.9416, 0.4873], ["O", 0.1949, 0.9408, 0.7088], ["O", 0.9713, 0.9845, 0.5771], ["Si", 0.4903, 0.7042, 0.3457], ["O", 0.9606, 0.698, 0.3869], ["Si", 0.0432, 0.4934, 0.486], ["Si", 0.2891, 0.7722, 0.7933], ["O", 0.6675, 0.1995, 0.6247], ["Si", 0.4698, 0.3666, 0.2884], ["Si", 0.119, 0.8715, 0.6593], ["O", 0.4676, 0.8062, 0.3812], ["O", 0.2107, 0.9966, 0.6226], ["O", 0.4979, 0.7086, 0.6455], ["O", 0.7728, 0.4181, 0.3893], ["O", 0.9265, 0.2997, 0.8053], ["Si", 0.6065, 0.9272, 0.4073], ["O", 0.5154, 0.329, 0.8284], ["Si", 0.0165, 0.2959, 0.7517], ["O", 0.0465, 0.6004, 0.5284], ["O", 0.3245, 0.774, 0.4824], ["Si", 0.6348, 0.8347, 0.2837], ["Si", 0.0345, 0.84, 0.4189], ["O", 0.6223, 0.5722, 0.8768], ["Si", 0.2831, 0.0342, 0.5715], ["Hf", 0.5364, 0.7811, 0.5816], ["Si", 0.5732, 0.9013, 0.8423], ["Si", 0.7569, 0.1262, 0.3233], ["O", 0.8196, 0.6617, 0.2756], ["O", 0.1963, 0.5048, 0.4917], ["O", 0.6616, 0.7781, 0.3342], ["O", 0.2299, 0.1363, 0.5478], ["O", 0.3193, 0.2911, 0.408], ["O", 0.5574, 0.9947, 0.4472], ["O", 0.5888, 0.395, 0.3272], ["O", 0.715, 0.0531, 0.3739], ["O", 0.4062, 0.1148, 0.7684], ["O", 0.1401, 0.2336, 0.6168], ["Hf", 0.7469, 0.7731, 0.8616], ["Si", 0.3868, 0.5683, 0.6705], ["O", 0.7135, 0.7809, 0.5859], ["Si", 0.0956, 0.144, 0.5694], ["O", 0.3249, 0.3278, 0.3156], ["Si", 0.5988, 0.0725, 0.6623], ["O", 0.5144, 0.3677, 0.7386], ["O", 0.4295, 0.2332, 0.255], ["Si", 0.8301, 0.9265, 0.4569], ["Si", 0.8557, 0.8341, 0.5574], ["Si", 0.5364, 0.4924, 0.7067], ["O", 0.6887, 0.227, 0.3183], ["O", 0.267, 0.6179, 0.7836], ["O", 0.14, 0.4573, 0.2809], ["O", 0.3588, 0.8623, 0.7466], ["O", 0.7862, 0.8733, 0.7122], ["O", 0.7012, 0.0044, 0.2833], ["O", 0.2388, 0.5558, 0.6636], ["O", 0.5338, 0.5132, 0.26], ["O", 0.4535, 0.1104, 0.5723], ["O", 0.15, 0.3689, 0.3678], ["O", 0.8544, 0.0809, 0.4711], ["Si", 0.4839, 0.4415, 0.8551], ["Si", 0.5343, 0.2728, 0.7787], ["O", 0.1882, 0.955, 0.3992], ["O", 0.6889, 0.7818, 0.2403], ["O", 0.9154, 0.1216, 0.7489], ["O", 0.6967, 0.6115, 0.6997], ["O", 0.0203, 0.5407, 0.4359], ["O", 0.9476, 0.9239, 0.4233], ["O", 0.8203, 0.8432, 0.5035], ["Hf", 0.1293, 0.5754, 0.6145], ["O", 0.1739, 0.3542, 0.778], ["O", 0.0987, 0.3087, 0.699], ["O", 0.6875, 0.2906, 0.7722], ["O", 0.8902, 0.1039, 0.6555], ["O", 0.424, 0.557, 0.7292], ["O", 0.5592, 0.9581, 0.6174], ["Si", 0.0544, 0.3877, 0.3283], ["O", 0.9275, 0.7351, 0.5569], ["O", 0.9052, 0.7607, 0.8348], ["O", 0.1195, 0.7296, 0.6437], ["O", 0.0284, 0.2141, 0.5361], ["Si", 0.6891, 0.6327, 0.242], ["O", 0.6495, 0.0702, 0.8409], ["O", 0.2954, 0.6592, 0.5701], ["O", 0.1399, 0.7649, 0.8034], ["O", 0.4613, 0.7409, 0.2921], ["Hf", 0.3468, 0.1286, 0.422], ["O", 0.6736, 0.0379, 0.704], ["O", 0.9146, 0.3389, 0.4938], ["O", 0.8925, 0.5324, 0.7997], ["O", 0.5168, 0.1885, 0.3874], ["O", 0.8641, 0.9127, 0.9083], ["Si", 0.3035, 0.3821, 0.3665], ["O", 0.7486, 0.1444, 0.5486], ["O", 0.9522, 0.8228, 0.6623], ["O", 0.2064, 0.8773, 0.5466], ["O", 0.3698, 0.3635, 0.8962], ["Si", 0.8589, 0.3817, 0.7788], ["Si", 0.8426, 0.7645, 0.7058], ["Si", 0.3257, 0.6484, 0.5131], ["O", 0.4585, 0.0622, 0.6834], ["H", 0.7952, 0.6194, 0.177], ["H", 0.4953, 0.2398, 0.2317], ["H", 0.8511, 0.5945, 0.2775], ["H", 0.188, 0.415, 0.2659], ["H", 0.9584, 0.9331, 0.915], ["H", 0.2787, 0.2867, 0.8881], ["H", 0.7476, 0.1284, 0.8314], ["H", 0.5891, 0.8795, 0.9231]]}, "definitions": "The barrier for holes is the channel's valence edge less the insulator's, and that for electrons is the insulator's conduction edge less the channel's. By our own rule, the glass's valence edge passes over one filled level for every 20 anions, which in oxides usually puts it 0.2 to 0.7 eV under the highest, and with nitrogen can put it further. Its conduction edge passes over up to as many empty levels that are spread over fewer than ten atoms.", "run_times": ["r²SCAN and HSE06 on the channel in our DFT code, 2 runs (3 to 12 atoms): 22 to 28 s each on 16 vCPUs (AMD EPYC, Intel Xeon).", "melt, quench and vibrations of the glass with PET-MAD, 6 runs (114 atoms): 2,569 to 2,647 s each on 4 vCPUs (AMD EPYC).", "r²SCAN relaxation of the glass in our DFT code, 6 runs (114 atoms): 123 to 323 s each on 16 vCPUs (AMD EPYC, Intel Xeon).", "levels of the glass in our DFT code, once with HSE06 and twice with dielectric-dependent PBE0, 6 runs (114 atoms): 223 to 369 s each on 16 vCPUs (AMD EPYC, Intel Xeon).", "melt and quench of the film with PET-MAD, 16 runs (135 atoms): 1,842 to 2,416 s each on 4 vCPUs (AMD EPYC).", "relaxation of the sheet on the film with PET-MAD and D3, 16 runs (171 atoms): 439 to 982 s each on 4 vCPUs (AMD EPYC).", "r²SCAN+rVV10 relaxation of the stack in our DFT code, 16 runs (171 atoms): 60 to 138 s each on 16 vCPUs (AMD EPYC, Intel Xeon)."]}